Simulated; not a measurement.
{"formula": "MnGeO3", "space_group": "R-3", "property": "a calculation that gave no result", "of": {"calculation": "a search for hops in a learned potential", "settings": {"ion": "O", "by": "interstitial"}}, "method": {"name": "a search for hops in a learned potential, for the crystal as relaxed in r²SCAN+U (U = 1.7 eV on Mn)", "program": "UPET 0.3.1, and the DFT code"}, "notes": ["The remaining notes are on the crystal's structure and ground state.", "The measured crystal that matches it was made under high pressure, and may be only metastable at normal pressure.", "In our tests on oxides of divalent Mn or Ni, the gap in r²SCAN with a U was mostly too narrow, by up to 1.8 eV.", "r²SCAN+U can choose the wrong magnetic order, or give one to a crystal that really has none."], "structure": {"cell": {"a": 5.021, "c": 14.395}, "sites": [["Mn", "6c", 0, 0, 0.1363], ["Ge", "6c", 0, 0, 0.3427], ["O", "18f", 0.0128, 0.3824, 0.9261]], "relaxed_in": "r²SCAN+U (U = 1.7 eV on Mn)", "starting_structure": "a measured one from the Crystallography Open Database"}, "ground_state": {"method": "r²SCAN+U", "program": "dft", "energy_above_hull_meV_per_atom": 0, "magnetic_order": "antiferromagnetic"}, "notes_on_the_results": {"notes": ["No barrier is given for interstitial O, since the learned potential PET-OMat lets the extra O bond to another, as a neutral atom would and an ion wouldn't, so it may have missed the ion's own hops. So DFT had no sound path to calculate. The search ran in the learned potential PET-OMat, in a supercell of 80 atoms that repeats every 10.0 Å, with the crystal's lattice held. The interstitial and its saddles were then relaxed again in a cell of 320 atoms (15.1 Å), whose energies are given. The potential has no notion of charge. The interstitial can rest in several forms. Form A is at (0.27, 0.44, 0.10), with 1 Ge at 1.83 Å, 1 Mn at 2.20 Å and 1 O at 1.46 Å. Form B, which is 0.18 eV higher, is at (0.04, 0.63, 0.14), with 2 Mn at 2.03 to 2.10 Å and 1 O at 1.46 Å. Form C, which is 0.01 eV lower, is a pair of O atoms 2.08 Å apart that share one O site. Form D, which is 0.34 eV higher, is at (0.00, 0.00, 0.00), with 2 Mn at 1.74 to 1.89 Å and 6 O at 2.36 to 2.42 Å. Energies are counted from the interstitial's lowest form. The interstitial's lowest hops are one from form C to form A, in which 3 atoms move, but not in step, by 2.15, 0.94 and 0.84 Å, with its saddle at 0.10 eV (0.32 in the smaller cell); one from form C to form C, in which 3 atoms move together, by 1.05, 0.84 and 0.84 Å, at 0.11 eV (0.33 in the smaller cell); one from form C to form B, in which 3 atoms move together, by 2.73, 1.29 and 1.00 Å, at 0.44 eV (0.70 in the smaller cell); one from form C to form D, in which 2 atoms move together, by 1.01 and 0.84 Å, at 0.53 eV in the smaller cell; one from form C to form C, in which 3 atoms move together, by 2.03, 1.29 and 1.29 Å, at 0.58 eV (0.81 in the smaller cell). A saddle that is given only for the smaller cell couldn't be followed into the larger. Of 40 candidate hops, 22 were followed to a saddle. The search dropped 5 of the 40 beforehand, for lying over about 5 eV halfway or for sliding to another resting place. As the potential relaxes them, without DFT, the hops that it followed to a saddle cross the crystal in the ab plane at 0.58 eV, which fails a check and may be far off. That figure doesn't count as a value. Every barrier, place, length and energy here, but the perfect crystal's, comes from structures that the learned potential relaxed and DFT didn't. The potential's own figures are also in doubt, since the interstitial's forms shift against each other by 0.26 eV between supercells of 80 and 320 atoms. Within one search, any second potential only recalculates the energies, with no atom moved, and its figures aren't given here."]}, "run_times": {"this_calculation": ["The learned potential PET-OMat, relaxations and nudged elastic bands for an interstitial's hops, then single points of the smaller cell in MACE-MPA-0 (81 atoms, at least 22 paths, minima and saddles relaxed again with 321 atoms): 4.0 h on 16 vCPUs (Intel Xeon)."]}}